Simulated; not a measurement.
{"formula": "Ca2Pt7", "space_group": "R-3m", "property": "optical response and colour of a metal", "method": {"name": "r²SCAN", "program": "dft", "known_error": "In our tests on 21 metals, its reflectance near 633 nm missed the measured one by 4 percentage points in the median, but by 19 to 28 in copper, TiN and AuAl₂, and in an earlier test by 38 in VN."}, "notes": ["The spectrum is that of independent particles, without local fields or spin–orbit coupling. The free electrons' damping isn't calculated, but taken as 0.1 eV. The transitions between bands are smeared by 0.1 eV, and their lifetimes, which would smooth peaks and dips, are left out.", "A reflectance is a flat surface's at normal incidence, and the colour is that of its mirror reflection in daylight. They and ε are means over polarisations. The film is free-standing and has that mean ε, and the sunlight is AM1.5G. The sphere is far smaller than the wavelength, and a value for a range is a mean over photon energy.", "The lowest plasmon is taken as the first energy at which ε₁ rises through zero with an ε₂ under 2, or under 5 if that zero is sharp."], "structure": {"cell": {"a": 5.37, "c": 39.549}, "sites": [["Ca", "6c", 0, 0, 0.3514], ["Ca", "6c", 0, 0, 0.4498], ["Pt", "3a", 0, 0, 0], ["Pt", "6c", 0, 0, 0.1116], ["Pt", "6c", 0, 0, 0.2227], ["Pt", "9d", 0.5, 0, 0.5], ["Pt", "18h", 0.1654, 0.8346, 0.7218]], "relaxed_in": "r²SCAN", "starting_structure": "a calculated one from the Alexandria database"}, "values": {"unscreened_plasma_energy_of_free_electrons_eV": 3.76, "least_unscreened_plasma_energy_over_polarisations_eV": 2.97, "polarisation_of_plasmon_and_onset": "across c", "lowest_plasmon_eV": null, "interband_onset_eV": null, "reflectance_percent": {"450 nm": 59, "550 nm": 62, "633 nm": 66, "650 nm": 66}, "permittivity_at_633_nm": {"ε1": -12, "ε2": 21}, "interband_ε2": {"0.5 eV": 102, "0.75 eV": 59, "1 eV": 56, "1.25 eV": 38, "1.5 eV": 34, "2 eV": 20, "3 eV": 10, "5 eV": 6.2}, "plasmonic_quality_−ε1/ε2_at_633_nm": 0.55, "colour_CIELAB": {"L*": 83, "a*": 0, "b*": 3, "C*": 3}, "sunlight_absorbed_by_an_opaque_piece_percent": 33, "daylight_through_a_10_nm_film_percent": 23, "width_of_hyperbolic_range_eV": 0.0, "absorption_of_a_small_sphere_in_water_um2_per_um3": {"400 to 700 nm": 17, "700 to 1350 nm": 3.9}, "mean_interband_ε2_from_800_to_2500_nm": 53}, "ground_state": {"method": "r²SCAN", "program": "dft", "energy_above_hull_meV_per_atom": 0, "magnetic_order": "none"}, "notes_on_the_results": {"notes": ["The free electrons' plasma energy is 3.76 eV (4.1 across c and 3.0 along c). The plasmon is given for light polarised across c, where the crystal conducts best. That polarisation's ε₁ first rises through zero at 7.20 eV, but with an ε₂ of 3.6 that is too damped to count as a plasmon. With such a loss a zero counts only if its width is under a fifth of its energy, and this one's width is more than that energy. That polarisation has no plasmon up to 24 eV.", "For light polarised across c, the ε₂ of the transitions between bands is already over 1 at 0.3 eV, the lowest energy that is looked at, so no onset is given.", "At 633 nm, by axis, ε is −6.9 + 20i across c and −21 + 24i along c. Depending on the polarisation, it reflects 61% across c and 75% along c, a contrast of 14 points.", "The absorption of a small sphere of it in water has no strong, clear peak between 0.5 and 5 eV, but rises to 79 μm² per μm³ by 5 eV. The sphere's plasmon needs ε₁ near −3.5 and a small ε₂.", "From 6.82 eV to 7.20 eV, ε₁ is negative for one polarisation and positive for another. But to count as hyperbolic it has to be larger in size than ε₂ in both, and no such range is 0.05 eV wide. Within that stretch it comes nearest at 7.00 eV, where ε is −0.17 + 3.8i across c and 0.47 + 3.2i along c."]}, "run_times": {"this_property": ["r²SCAN single point with independent-particle optics (18 atoms, 242 k-points, 121-point k-mesh for the optics, 334 bands, k·p interpolation between the k-points): 1.9 min on 16 vCPUs (Intel Xeon)."]}}